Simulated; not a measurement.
{"formula": "Zn3InSb3", "space_group": "R-3", "property": "optical response and colour of a metal", "method": {"name": "r²SCAN+rVV10", "program": "dft", "known_error": "In our tests on 21 metals, its reflectance near 633 nm missed the measured one by 4 percentage points in the median, but by 19 to 28 in copper, TiN and AuAl₂, and in an earlier test by 38 in VN."}, "notes": ["The spectrum is that of independent particles, without local fields or spin–orbit coupling. The free electrons' damping isn't calculated, but taken as 0.1 eV. The transitions between bands are smeared by 0.1 eV, and their lifetimes, which would smooth peaks and dips, are left out.", "A reflectance is a flat surface's at normal incidence, and the colour is that of its mirror reflection in daylight. They and ε are means over polarisations. The film is free-standing and has that mean ε, and the sunlight is AM1.5G. The sphere is far smaller than the wavelength, and a value for a range is a mean over photon energy. The dip is the lowest clear local minimum from 390 to 750 nm, and its place is only rough.", "The lowest plasmon is taken as the first energy at which ε₁ rises through zero with an ε₂ under 2, or under 5 if that zero is sharp. The strongest peak of energy loss can lie far higher. Over 8 eV ε₁ often grazes zero, so the plasmon can be many eV wide, and another zero could have counted. Its energy hasn't been tested against measurement."], "values": {"unscreened_plasma_energy_of_free_electrons_eV": 3.61, "least_unscreened_plasma_energy_over_polarisations_eV": 2.82, "polarisation_of_plasmon_and_onset": "across c", "lowest_plasmon_eV": 13.67, "interband_onset_eV": null, "reflectance_percent": {"450 nm": 55, "550 nm": 49, "633 nm": 46, "650 nm": 46}, "permittivity_at_633_nm": {"ε1": 8.2, "ε2": 17}, "dip_in_reflectance": {"wavelength_nm": 700, "reflectance_percent": 45}, "interband_ε2": {"0.5 eV": 53, "0.75 eV": 32, "1 eV": 27, "1.25 eV": 18, "1.5 eV": 17, "2 eV": 17, "3 eV": 21, "5 eV": 7.1}, "colour_CIELAB": {"L*": 75, "a*": -1, "b*": -6, "C*": 6}, "sunlight_absorbed_by_an_opaque_piece_percent": 46, "daylight_through_a_10_nm_film_percent": 22, "width_of_hyperbolic_range_eV": 0.0, "absorption_of_a_small_sphere_in_water_um2_per_um3": {"400 to 700 nm": 11, "700 to 1350 nm": 6.9}, "mean_interband_ε2_from_800_to_2500_nm": 27}, "structure": {"cell": {"a": 7.374, "c": 22.374}, "sites": [["Zn", "18f", 0.0047, 0.327, 0.4643], ["In", "6c", 0, 0, 0.3356], ["Sb", "18f", 0.0034, 0.3429, 0.5858]], "relaxed_in": "r²SCAN+rVV10", "starting_structure": "a calculated one from the Alexandria database"}, "ground_state": {"method": "r²SCAN+rVV10", "program": "dft", "energy_above_hull_meV_per_atom": 91, "magnetic_order": "none"}, "notes_on_the_results": {"notes": ["The free electrons' plasma energy is 3.61 eV (3.9 across c and 2.8 along c). The plasmon is given for light polarised across c, where the crystal conducts best. That polarisation's ε₁ first rises through zero at 1.42 eV, but with an ε₂ of 14 that is too damped to count as a plasmon. The lowest zero that is sharp, or has little loss, is the plasmon at 13.67 eV.", "Up to 8 eV, the mean ε₂ of the transitions between bands has a local peak of 24 at 2.7 eV. For light polarised across c, the ε₂ of the transitions between bands is already over 1 at 0.3 eV, the lowest energy that is looked at, so no onset is given. A clear window, in which it stays under 1 just above the plasmon, is looked for only where the plasmon lies under 5 eV.", "At 633 nm, depending on the polarisation, it reflects 45% across c and 48% along c, a contrast of 3 points.", "The absorption of a small sphere of it in water has no strong, clear peak between 0.5 and 5 eV, but rises to 70 μm² per μm³ by 5 eV. The sphere's plasmon needs ε₁ near −3.5 and a small ε₂.", "From 0.54 eV to 1.41 eV, ε₁ is negative for one polarisation and positive for another, and that is the widest of several such stretches. But to count as hyperbolic it has to be larger in size than ε₂ in both, and no such range is 0.05 eV wide. Within that stretch it comes nearest at 0.96 eV, where ε is −14 + 29i across c and 14 + 29i along c."]}, "run_times": {"this_property": ["r²SCAN+rVV10 single point with independent-particle optics (14 atoms, 196 k-points, 192 bands, k·p interpolation between the k-points): 73 s on 16 vCPUs (Intel Xeon)."]}}